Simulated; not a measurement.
{"formula": "CsCdH", "space_group": "Cmcm", "property": "relaxed structure and formation energy", "method": {"name": "r²SCAN+rVV10", "program": "dft"}, "notes": ["A learned potential took the relaxation's first steps, and DFT finished it. No distortion of lower symmetry was looked for, except any that an order of spins or orbitals brings, so the crystal may be unstable against one.", "The hull is built from a list of measured and predicted phases of these elements, in the same method. Most of those were relaxed by a learned potential and then loosely by DFT, which in a few left the potential's cell as it was.", "The states at the Fermi level are averaged over about 0.1 eV.", "The formation energy leaves out zero-point energy, which matters with so much hydrogen.", "The formation energy is relative to bcc Cs, hcp Cd and H₂ molecules.", "Our list of phases has no other structure of this formula, so none was compared."], "values": {"formation_energy_eV_per_atom": -0.149, "energy_above_hull_meV_per_atom": 77, "cohesive_energy_eV_per_atom": 1.63, "band_gap_eV": 0.0, "states_at_fermi_level_per_eV_per_atom": 0.17, "unenhanced_sommerfeld_coefficient_mJ_per_K2_per_mol_of_atoms": 0.41, "density_g_per_cm3": 4.75, "volume_Å3_per_atom": 28.68, "magnetic_order": "none", "dimensions_of_bonding": 3, "is_polar": false, "nearest_neighbours_Å": {"Cd–H": 1.94, "Cs–H": 3.22}, "neighbours": {"Cs": "5 H (1 at 3.22 and 4 at 3.23 Å) and 6 Cd (4 at 3.83 and 2 at 3.86 Å) [CsH₅ square pyramid]", "Cd": "1 H at 1.94 Å, 2 Cd at 2.80 Å (Cd–Cd–Cd 128°) and 6 Cs (4 at 3.83 and 2 at 3.86 Å)", "H": "1 Cd at 1.94 Å and 5 Cs (1 at 3.22 and 4 at 3.23 Å) [HCdCs₅ octahedron, angles 78 to 102°]"}, "lowest_mixture_of_other_formulas": [{"formula": "CsH", "space_group": "Pm-3m", "share_of_atoms": 0.543, "formation_energy_eV_per_atom": -0.3, "structure_is_from": "the Materials Project"}, {"formula": "CsCd13", "space_group": "Fm-3c", "share_of_atoms": 0.346, "formation_energy_eV_per_atom": -0.088, "structure_is_from": "the Materials Project"}, {"formula": "Cs3CdH5", "space_group": "I4/mcm", "share_of_atoms": 0.111, "formation_energy_eV_per_atom": -0.291, "structure_is_from": "the Materials Project"}], "energy_above_that_mixture_meV_per_atom": 77}, "structure": {"cell": {"a": 4.049, "b": 16.896, "c": 5.031}, "sites": [["Cs", "4c", 0, 0.1583, 0.25], ["Cd", "4c", 0, 0.4637, 0.25], ["H", "4c", 0, 0.3487, 0.25]], "relaxed_in": "r²SCAN+rVV10", "before_relaxation": {"source": "a calculated one from the Alexandria database", "space_group": "Cmcm", "cell": {"a": 4.268, "b": 17.02, "c": 5.118}, "sites": [["Cs", "4c", 0, 0.1554, 0.25], ["Cd", "4c", 0, 0.4625, 0.25], ["H", "4c", 0, 0.3471, 0.25]]}}, "notes_on_the_results": {"notes": ["The CsH in the mixture lies 7 meV per atom below a measured form, which is in space group Fm-3m (COD 9008622).", "No lower state came from starting with parallel spins.", "Its electrons could fill whole bands, but these overlap the next by at least 1.14 eV."], "on_the_method": {"known_error": "On compounds with a large volume per atom in our tests, it missed measured formation enthalpies by 0.06 eV per atom and volumes by 1.7% on average. Its competing phases and elements may have used any of our builds. Put on one zero, their energies agreed within 0.13 meV per atom in nine of ten, but about one magnetic run in fifty ended in another state."}}, "run_times": {"relaxation_and_ground_state": ["The learned potential PET-MAD, first guess at the structure, which DFT may not use (6 atoms): 11 s on 4 vCPUs (AMD EPYC).", "r²SCAN+rVV10 single point, 5 runs (6 atoms): from 11 s (216 k-points, light settings) to 20 s (216 k-points, spin-polarised, light settings) on 4 vCPUs (Intel Xeon), summing to 81 s.", "r²SCAN+rVV10 relaxation, 2 runs (6 atoms, 216 k-points): 9 s (2 steps) and 22 s (spin-polarised, 7 steps) on 16 vCPUs (Intel Xeon).", "r²SCAN+rVV10 single point with band energies (6 atoms, 280 k-points, bands at 239 k-points): 7 s on 16 vCPUs (Intel Xeon).", "Together these used 16 vCPU-minutes."]}}